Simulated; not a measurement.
{"formula": "NiAsP", "space_group": "Pmn2_1", "property": "band gap", "method": {"name": "HSE06, without phonons or spin–orbit coupling", "program": "dft", "known_error": "In our tests HSE06 closed several narrow gaps, of up to 0.3 eV, and an optical one of 0.75 eV. A zero can also be false where the real crystal has a lower symmetry."}, "structure": {"cell": {"a": 3.512, "b": 4.56, "c": 5.609}, "sites": [["Ni", "2a", 0, 0.2321, 0], ["As", "2a", 0, 0.4512, 0.3785], ["P", "2a", 0, 0.0453, 0.6302]], "relaxed_in": "r²SCAN", "starting_structure": "a calculated one, made by putting other elements into a structure from the Materials Project or the Crystallography Open Database and relaxing it with the learned potential PET-OMat"}, "values": {"band_gap_eV": 0.0}, "ground_state": {"method": "r²SCAN", "program": "dft", "energy_above_hull_meV_per_atom": 21, "band_gap_eV": 0.0, "magnetic_order": "none"}, "run_times": {"this_property": ["HSE06 single point with band energies (6 atoms, 192 k-points, bands at 5 k-points): 84 s on 16 vCPUs (AMD EPYC)."]}}